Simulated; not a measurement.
{"formula": "Zn2SeS", "space_group": "P-4m2", "property": "second-order optical susceptibility", "method": {"name": "r²SCAN perturbation theory to third order, for the electrons at low frequency with the ions held", "program": "The DFT code, with our own scripts for the figures over directions", "known_error": "In our tests on 17 crystals with gaps over 1.5 eV in r²SCAN, a main entry was typically 15% from the one measured with infrared light and at worst 3 times it, in NaNO₂, and small entries were far rougher."}, "notes": ["The response has local fields but no excitons, and keeps r²SCAN's own gap, which is about 2.2 eV on its k-mesh, though a mesh can miss the band edges.", "d is half of χ⁽²⁾, in Voigt's notation with x, y and z along a, b and c. Symmetry, and Kleinman's at low frequency, gives the entries that aren't listed, and all change sign in the inverted crystal.", "A powder's d is Kurtz and Perry's root mean square over orientations, which ignores phase matching. The largest d is a size, without its sign.", "A direction in square brackets is a lattice vector's.", "The remaining notes are on the crystal's structure and ground state.", "The gap in r²SCAN is typically 20 to 30% too narrow, by our tests."], "values": {"powder_d_pm_per_V": 12.7, "largest_d_with_pump_and_harmonic_polarised_alike_pm_per_V": 17.4, "light_polarised_for_that_d": "along [201]", "d_pm_per_V": {"d31": 15.0}, "refractive_indices_for_light_polarised": {"across c": 2.428, "along c": 2.426}, "miller_ratio_pm_per_V": 0.109}, "structure": {"cell": {"a": 3.909, "c": 5.527}, "sites": [["Zn", "2g", 0, 0.5, 0.2629], ["Se", "1a", 0, 0, 0], ["S", "1c", 0.5, 0.5, 0.5]], "relaxed_in": "r²SCAN", "starting_structure": "a calculated one from the Materials Project"}, "ground_state": {"method": "r²SCAN", "program": "dft", "energy_above_hull_meV_per_atom": 10, "magnetic_order": "none"}, "notes_on_the_results": {"notes": ["Miller's ratio is the powder's d over the cube of the mean linear susceptibility. The run bounds its own numerical error at 0.03 pm/V in an entry of d."]}, "run_times": {"this_property": ["r²SCAN DFPT Raman tensors and χ⁽²⁾ with their ground state (4 atoms, 144 k-points, 700-point k-mesh for the density and further k-points of its own for the field's response): 36 s on 16 vCPUs (AMD EPYC)."]}}